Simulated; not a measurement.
{"formula": "Pb2HgO2IBr", "space_group": "Cm", "property": "band gap", "method": {"name": "HSE06, without phonons or spin–orbit coupling, but for the values that name the coupling", "program": "dft", "known_error": "In our tests on ten halides of Tl or Pb, HSE06 without spin–orbit coupling missed the measured gap by 0.3 eV on average, either way."}, "notes": ["HSE06's band edges were sought on its k-mesh, at points where the ground state's bands lie at or near their edges, and where its own levels pointed to a narrower gap. So a place that symmetry doesn't fix is usually taken from those bands, and is only rough.", "The change that spin–orbit coupling makes to the gap is from HSE06 made self-consistent with it.", "In our tests on five halides of Tl or Pb, HSE06's gap with the coupling was 0.4 to 1.0 eV narrower than the measured one.", "Coordinates of k are in the reciprocal axes of the conventional cell."], "values": {"band_gap_eV": 2.83, "gap_type": "indirect", "valence_top_at": "zone-boundary point k = (1, 0, 0)", "conduction_bottom_at": "near k = (0, 0.33, 0)", "least_direct_gap_eV": 3.23, "least_direct_gap_at": "zone-boundary point k = (1, 0, −0.5)", "band_gap_with_spin_orbit_eV": 2.45, "least_direct_gap_with_spin_orbit_eV": 2.82}, "structure": {"cell": {"a": 11.994, "b": 4.037, "c": 8.464, "beta": 123.58}, "sites": [["Pb", "2a", 0, 0, 0], ["Pb", "2a", 0.3702, 0, 0.5529], ["Hg", "2a", 0.1838, 0, 0.7707], ["O", "2a", 0.3759, 0, 0.8332], ["O", "2a", 0.9949, 0, 0.7178], ["I", "2a", 0.7685, 0, 0.1297], ["Br", "2a", 0.6233, 0, 0.4469]], "relaxed_in": "r²SCAN+rVV10", "starting_structure": "a calculated one from the Open Quantum Materials Database"}, "ground_state": {"method": "r²SCAN+rVV10", "program": "dft", "energy_above_hull_meV_per_atom": 4, "band_gap_eV": 2.23, "band_gap_with_spin_orbit_eV": 1.91, "magnetic_order": "none"}, "run_times": {"this_property": ["HSE06 single point with band energies, 2 runs (7 atoms): 12 s (72 k-points, bands at 6 k-points) and 13 s (24 k-points, bands at 2 k-points) on 16 vCPUs.", "HSE06+SOC single point with band energies (7 atoms, 24 k-points, bands at 2 k-points): 53 s on 16 vCPUs (AMD EPYC).", "Together these used 21 vCPU-minutes."]}}